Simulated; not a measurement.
{"step": "Si–O + HF → Si–F + H–O", "site": "one of the stack's own Si–O bonds", "place": "1.3 Å into the amorphous SiO₂ from interface 1, GaN(1-100) under SiO₂", "stack": "SiO₂ on GaN(1-100)", "series": ["the reactions of one bond (at Si183–O208, one of the stack's own Si–O bonds) in a stack of SiO₂ on GaN(1-100), by the reagent"], "model": "The clean cell has 269 atoms and is 12.7 × 10.4 Å in the plane. It repeats 13 Å of GaN and 12 Å of amorphous SiO₂, with no vacuum. In the plane the GaN has r²SCAN's lattice constant (a = 3.184 Å). The film is one small, fully bonded network of about 2.2 g/cm³, which stands in for the glass. Each face has seven Ga–O and seven N–Si bonds to the film. The cell is one of 48 networks that were annealed by switching bonds under a model of springs, with four H atoms on chosen sorts of site. The learned potential PET-MAD relaxed the lowest, and r²SCAN chose among eight for a low energy, a clean gap, a small field in the channel and a usual density. The cell was aged until 47 anneals and pushes with PET-MAD proposed nothing that r²SCAN put 0.01 eV lower. r²SCAN then relaxed its atoms and its period. A real interface has many local structures, and this is only one.", "method": "Plane-wave PAW DFT in our DFT code, with waves that fade out about a cutoff of 510 eV and end at 561, the one k-point (¼, ¼, ¼) and 0.01 eV of Gaussian smearing. A model of springs sketched routes for this step, with its possible partners and the sides from which they meet. PET-MAD and another learned potential followed those, and proposed 4 routes. The meta-GGA r²SCAN took a single point at each one's top, and relaxed the ends of each, with all atoms free in a fixed lattice. It ran a climbing-image nudged elastic band of five inner images on 2 of them, and the one with about the lowest top is given, with a preference for the named bonds and for low ends. The screened hybrid HSE06 then relaxed that route's ends and band again. The values in the double range-separated hybrid HISS are single points on HSE06's structures. The values in r²SCAN+rVV10 and the GGA RPBE are single points on r²SCAN's structures. The periodic images of each stage's fitted dipole are removed by this study's own model of layered dielectrics. Every functional's start, top and end were solved with a search for lower electronic states. This is one step at one site of one model, and another mechanism can be lower. The energies have no vibrations, tunnelling or temperature.", "known_errors": "Against 10 measured activation energies of H₂'s reaction with dangling bonds and of the H's loss, with zero-point terms, HSE06 was 0.35 eV off on average (16% of their size). That missed our marks, but beat predicting no change between like cases. The others' mean misses were: HISS 0.36 eV (17%), r²SCAN 0.39 eV (18%). At the Si and Ge of a channel, its barriers counted from H₂ in the gas were on average 0.33 eV too low (21%), and its energies to free an H atom 0.48 eV too high (18%). Some of the measured barriers count from H₂ dissolved in the oxide, which could move that first error by 0.1 eV (6%) either way. Those are all in Si, SiGe, SiC or SiO₂, and no other material's, passivant's or step's energy was checked. In 162 cases drawn at random, a wider search from another seed found a top over 0.1 eV lower in r²SCAN for 11, by up to 1.05 eV (65% of its barrier). In 124 cases, VASP's r²SCAN barrier on the same structures differed by 0.01 eV on average (0.9%).", "notes": ["In HSE06 the program warned that an end may lie above its minimum, which would make the barrier from it too low."], "conventions": "The reaction energy is the end's less the start's. Each is this route's own local minimum, with the reactants or the products side by side, and their lowest form can lie well under it. Atoms keep their numbers in the clean stack, but for added ones and the site's own H, which follow those, and z runs across the layers. Each near atom is given in one periodic image, so a bond may cross the cell's edge. An IAO charge is an atom's charge in our DFT code's intrinsic atomic orbitals.", "bonds_in_HSE06": {"broken": ["Si183–O208", "F270–H271"], "formed": ["Si183–F270", "O208–H271"]}, "barrier_eV": {"HSE06": 1.69, "HISS": 1.81, "r²SCAN": 1.65, "r²SCAN+rVV10": 1.64, "RPBE": 1.64}, "reverse_barrier_eV": {"HSE06": 0.73, "HISS": 0.79, "r²SCAN": 0.75, "r²SCAN+rVV10": 0.76, "RPBE": 0.64}, "reaction_energy_eV": {"HSE06": 0.96, "HISS": 1.02, "r²SCAN": 0.9, "r²SCAN+rVV10": 0.88, "RPBE": 0.99}, "eV over the neutral site alone and HF in the gas": {"start": {"HSE06": 0.16, "HISS": 0.08, "r²SCAN": -0.04, "r²SCAN+rVV10": -0.21, "RPBE": 0.56}, "top": {"HSE06": 1.85, "HISS": 1.9, "r²SCAN": 1.61, "r²SCAN+rVV10": 1.43, "RPBE": 2.19}, "end": {"HSE06": 1.12, "HISS": 1.11, "r²SCAN": 0.86, "r²SCAN+rVV10": 0.67, "RPBE": 1.55}}, "agreement_of_the_functionals": {"spread_of_the_barrier": "0.17 eV, or 10% of HSE06's barrier", "all_give_the_reaction_energy_one_sign": true}, "paths": {"HSE06": {"distance_along_it_angstrom": [0.0, 2.04, 3.77, 5.67, 7.14, 8.73, 10.52], "uncorrected_energy_eV": [0.0, -0.02, 0.25, 1.69, 1.29, 1.21, 0.96], "lengths_angstrom": {"Si183–O208": [1.63, 1.62, 1.65, 1.83, 1.99, 2.59, 3.12], "Si183–F270": [4.02, 3.69, 3.47, 1.86, 1.63, 1.6, 1.61], "O208–H271": [3.17, 2.8, 1.6, 1.07, 0.98, 0.97, 0.96], "F270–H271": [0.93, 0.93, 0.94, 1.32, 2.53, 3.11, 3.22]}}, "r²SCAN": {"distance_along_it_angstrom": [0.0, 1.7, 3.18, 5.01, 6.5, 8.18, 9.82], "uncorrected_energy_eV": [0.0, 0.05, 0.24, 1.65, 1.22, 1.12, 0.9], "lengths_angstrom": {"Si183–O208": [1.63, 1.63, 1.66, 1.83, 2.02, 2.64, 3.12], "Si183–F270": [3.96, 3.78, 3.43, 1.87, 1.63, 1.6, 1.61], "O208–H271": [3.15, 2.59, 1.59, 1.07, 0.98, 0.97, 0.96], "F270–H271": [0.94, 0.93, 0.94, 1.32, 2.56, 3.16, 3.22]}}}, "hydrogen's_vibrations_in_r²SCAN": {"moving_atoms_with_all_others_held": ["H271"], "harmonic_modes_per_cm": {"start": [520, 714, 3574], "top": [578, 1379, 2184], "end": [521, 1028, 3634]}, "note": "The top's unstable mode needs atoms that are held here, so it isn't among these, and the top's zero-point term keeps a mode too many.", "zero_point_energy_to_add_eV": {"barrier": {"H": -0.041, "D": -0.029}, "reverse_barrier": {"H": -0.065, "D": -0.046}, "reaction_energy": {"H": 0.023, "D": 0.017}}}, "rates": {"about": "Estimates as (kT/h) exp(−barrier/kT), with any zero-point term above, and with no entropy or tunnelling. They are for atoms that already lie as at that end, so the supply of a reactant isn't in them. A barrier under 0.15 eV has none, nor has a path with no top between its ends, or an end that is held or that lies over a dip. The isotope ratio is from the harmonic partition functions of the modes above. An error of 0.1 eV is a factor of 18 at 125 °C, and of 6 at 400 °C.", "forward at 125 °C": {"log10_per_second": {"HSE06": -8.0, "HISS": -9.5, "r²SCAN": -7.4, "r²SCAN+rVV10": -7.3, "RPBE": -7.3}, "spread_in_decades": 2.2, "rate_over_that_with_D_for_every_moving_H": 1.5}, "forward at 400 °C": {"log10_per_second": {"HSE06": 0.8, "HISS": -0.1, "r²SCAN": 1.1, "r²SCAN+rVV10": 1.2, "RPBE": 1.2}, "spread_in_decades": 1.3, "rate_over_that_with_D_for_every_moving_H": 1.3}, "reverse at 125 °C": {"log10_per_second": {"HSE06": 4.5, "HISS": 3.7, "r²SCAN": 4.2, "r²SCAN+rVV10": 4.1, "RPBE": 5.6}, "spread_in_decades": 1.9, "rate_over_that_with_D_for_every_moving_H": 1.8}, "reverse at 400 °C": {"log10_per_second": {"HSE06": 8.2, "HISS": 7.7, "r²SCAN": 8.0, "r²SCAN+rVV10": 7.9, "RPBE": 8.8}, "spread_in_decades": 1.1, "rate_over_that_with_D_for_every_moving_H": 1.4}}, "electrons_in_HSE06": {"gap of GaN, eV": 3.21, "start": {"iao_charges": {"F270": -0.47, "H271": 0.46, "Si183": 1.72, "O208": -0.89}}, "top": {"iao_charges": {"F270": -0.53, "H271": 0.42, "Si183": 1.71, "O208": -0.77}}, "end": {"iao_charges": {"F270": -0.48, "H271": 0.39, "Si183": 1.76, "O208": -0.83}}}, "ends_in_HSE06": {"start": [{"atom": "F270", "bonds_angstrom": {"H271": 0.934}}, {"atom": "H271", "bonds_angstrom": {"F270": 0.934}}, {"atom": "Si183", "bonds_angstrom": {"O200": 1.596, "O212": 1.61, "O208": 1.626, "N148": 1.802}, "bond_angles_degrees": [99.3, 103.1, 108.2, 114.8, 114.9, 116.8]}, {"atom": "O208", "bonds_angstrom": {"Si189": 1.606, "Si183": 1.626}, "bond_angles_degrees": [131.9]}], "end": [{"atom": "F270", "bonds_angstrom": {"Si183": 1.607}}, {"atom": "H271", "bonds_angstrom": {"O208": 0.96}}, {"atom": "Si183", "bonds_angstrom": {"O200": 1.587, "O212": 1.59, "F270": 1.607, "N148": 1.766}, "bond_angles_degrees": [96.6, 101.5, 107.6, 108.0, 116.1, 122.9]}, {"atom": "O208", "bonds_angstrom": {"H271": 0.96, "Si189": 1.616}, "bond_angles_degrees": [112.1]}]}, "near_atoms_in_HSE06_angstrom": {"start": {"H271": [-1.73, 0.27, 1.58], "O208": [0.09, -0.44, -0.92], "F270": [-1.61, 0.85, 0.85], "Si183": [1.63, -0.09, -1.33], "Si189": [-1.31, 0.02, -1.55], "O212": [2.39, -0.78, -0.08], "O239": [-1.36, 1.61, -1.66], "O228": [1.0, -0.89, 2.35], "O211": [-0.93, -2.26, 1.45], "Si185": [2.34, -0.58, 1.53], "O252": [-2.71, -0.63, -1.01], "O200": [1.98, 1.45, -1.56], "Si194": [-0.39, -1.57, 2.8], "N148": [1.98, -0.84, -2.93], "N160": [-1.2, -0.73, -3.18], "O227": [-1.08, -3.12, -1.22], "Si167": [-1.19, -3.43, 0.35], "O245": [-1.53, -0.47, 3.19], "O216": [-1.54, 2.07, 3.23], "Ga143": [0.43, -0.15, -4.05], "Ga157": [-1.2, 2.42, -3.25], "Si166": [-1.18, 3.39, 2.43], "Ga145": [2.0, 2.39, -3.13], "N144": [0.43, 1.8, -4.1], "Si176": [-1.97, 0.82, 4.1], "O249": [-2.33, 3.76, 1.41], "Ga131": [3.62, -0.14, -3.81]}, "top, those over 0.1 Å from the start": {"H271": [0.0, 0.0, 0.0], "O208": [-0.06, -0.6, -0.88], "F270": [0.81, 0.99, 0.29], "Si183": [1.61, 0.1, -1.13], "Si189": [-1.41, -0.04, -1.66], "O200": [2.16, 1.5, -1.64], "N148": [1.9, -0.78, -2.83], "O245": [-1.54, -0.61, 3.32], "O216": [-1.5, 1.9, 2.99]}, "end, those over 0.1 Å from the start": {"H271": [-1.24, -0.86, 0.61], "O208": [-0.74, -0.25, 0.06], "F270": [0.51, 0.79, -1.53], "Si183": [1.98, 0.15, -1.43], "Si189": [-1.51, 0.11, -1.31], "O212": [2.05, -0.69, -0.08], "O239": [-1.71, 1.68, -1.58], "O228": [0.85, -0.86, 2.44], "O211": [-0.99, -2.4, 1.6], "Si185": [2.14, -0.54, 1.55], "O252": [-2.95, -0.6, -0.95], "O200": [2.78, 1.5, -1.65], "Si194": [-0.46, -1.66, 2.93], "N160": [-1.18, -0.69, -2.95], "O227": [-0.92, -3.06, -1.13], "Si167": [-1.07, -3.51, 0.4], "O245": [-1.66, -0.71, 3.42], "O216": [-1.44, 1.79, 3.0], "Ga143": [0.43, -0.11, -3.94], "Ga157": [-1.19, 2.43, -3.14], "Si166": [-1.16, 3.21, 2.37], "Ga145": [2.16, 2.45, -3.16], "N144": [0.48, 1.84, -4.0], "Si176": [-2.01, 0.73, 4.06], "O249": [-2.33, 3.57, 1.35], "Ga131": [3.67, -0.09, -3.89]}}, "other_routes_in_r²SCAN": ["Its top lies 0.41 eV under the given one's, and in it Si183–O208 doesn't change as named."], "run_times": ["r²SCAN relaxation in our DFT code (269 atoms): 61 s on 16 vCPUs (AMD EPYC).", "r²SCAN single point with a search for lower states in our DFT code, 4 runs (269 to 271 atoms): 144 to 286 s each on 16 vCPUs (AMD EPYC, Intel Xeon).", "sketches of the reaction's routes from a model of springs: 3 s on 2 vCPUs (AMD EPYC).", "searches for saddles and their ends with a learned potential, and not DFT (271 atoms): 16 s on one shared H100.", "r²SCAN single point in our DFT code, 4 runs (271 atoms): 57 to 95 s each on 16 vCPUs (AMD EPYC, Intel Xeon).", "r²SCAN relaxation of a reaction's end in our DFT code, 8 runs (271 atoms): 120 to 429 s each on 16 vCPUs (AMD EPYC, Intel Xeon, Intel Xeon 6975P-C).", "search of the reaction's routes with the learned potential PET-MAD (271 atoms): 1,054 s on 16 vCPUs (Intel Xeon).", "r²SCAN elastic band in our DFT code, 2 runs (271 atoms): 1,573 to 2,050 s each on 16 vCPUs (AMD EPYC, Intel Xeon).", "HSE06 relaxation in our DFT code (269 atoms): 459 s on 16 vCPUs (AMD EPYC).", "HSE06 single point with a search for lower states in our DFT code (269 atoms): 43 s on one H200.", "HSE06 relaxation of a reaction's end in our DFT code, 2 runs (271 atoms): 399 to 411 s each on 16 vCPUs (AMD EPYC).", "HSE06 elastic band in our DFT code (271 atoms): 2,931 s on 32 vCPUs (AMD EPYC).", "HSE06 single point with a search for lower states in our DFT code, 3 runs (271 atoms): 1,078 to 2,222 s each on 32 vCPUs (AMD EPYC, Intel Xeon).", "HISS single point with a search for lower states in our DFT code, 3 runs (271 atoms): 863 to 1,162 s each on 32 vCPUs (AMD EPYC).", "HISS single point with a search for lower states in our DFT code (269 atoms): 66 s on one H200.", "RPBE single point with a search for lower states in our DFT code, 4 runs (269 to 271 atoms): 110 to 200 s each on 16 vCPUs (AMD EPYC, Intel Xeon).", "r²SCAN+rVV10 single point with a search for lower states in our DFT code, 4 runs (269 to 271 atoms): 142 to 329 s each on 16 vCPUs (AMD EPYC, Intel Xeon).", "r²SCAN displacements of hydrogen in our DFT code, 3 runs (271 atoms): 216 to 250 s each on 16 vCPUs (AMD EPYC)."]}